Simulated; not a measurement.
{"material": "amorphous B₂O₃ on SiGe₃", "family": "amorphous insulators on silicon, germanium and other cubic channels", "design": {"channel": "SiGe3", "host": "B", "guest": null, "share": 0.3, "nitrogen": 0}, "what": "one periodic stack of amorphous B₂O₃ and SiGe₃(001), with two interfaces", "formula": "B62Ge64O109Si24", "method": "A stack is periodic, with two abrupt interfaces on SiGe₃(001), and has no native oxide, interlayer, hydrogen or fixed charge. The insulator has just enough extra anions to take the electrons of the faces' cut bonds. The channel is an unstrained, ordered cell of eight atoms, and not a random alloy. The insulator was melted and quenched between the faces by the learned potential PET-MAD, with every mass set to 25 u, under restraints that keep the channel whole, its back bonds free of anions, the anions apart and the film unpolarised. Then r²SCAN relaxed it for up to about eight steps at one k-point, with the channel's inner planes held, and lined up the two sides by the potentials at their atoms. The insulator's edges are medians over 6 cells of the glass alone, which PET-MAD quenched and r²SCAN relaxed. They are from PBE0 with 1/ε∞ of exact exchange, in one snapshot of PET-MAD's zero-point and 300 K vibrations. The channel's edges are HSE06's at r²SCAN's lattice, with the valence edge raised as spin–orbit coupling raises r²SCAN's. The code is our DFT code, but for the channel's lattice and spin–orbit shift and the glass's ε∞, which are VASP's.", "check_against_measurements": {"summary": "This method failed its check, against internal photoemission from one group on 12 channels and photoemission from seven groups on silicon. Between channels, a change in the insulator's conduction edge over the channel's valence edge was 0.68 eV off (root mean square), where 0.5 was allowed and predicting no change gives 0.70. A change of insulator was 0.69 eV off for electrons, against 0.64, and 0.87 for holes, against 0.92. Without silica, both were about twice as far off as predicting no change. Against internal photoemission, the conduction edges of insulators other than silica lay 0.5 eV too low on silicon, on average, and 0.5 eV too high on germanium. Barriers for holes were 0.7 eV too high on average, and Al₂O₃'s and HfO₂'s on silicon 0.9 to 2.3 eV too high. Nine of the alloy channels weren't compared, SiGe among them. The channel's gap, which the barrier for electrons subtracts, is unchecked, as are the density, the permittivity and the bonds.", "properties": {}}, "caveats": ["The potential feels no long-range field, and it sets where the ions near the interface end up, and so the interface's dipole. Melting eight pairs again in r²SCAN moved their mean barriers by up to 0.7 eV, and the standard errors leave that out.", "A stack has a gap if r²SCAN gives it over 0.3 eV at its one k-point. The others are averaged in, and the mean is unsound if they are the majority.", "By our own rule, a cell is partly crystallised if its cations' strongest Bragg peak is over half a perfect crystal's. Glassy ones have 0.15 to 0.4 of it, and some lie between.", "The hybrid's gaps of these glasses can miss those of real films by about 2 eV either way. Silica's is 9.9 eV against a measured 8.9 (Afanas'ev and Stesmans, 2000)."], "this_stack": {"electron_barrier_ev": 4.485, "hole_barrier_ev": 5.081, "r2scan_gap_at_one_k_point_ev": 0.539}, "mean_of_all_stacks": {"electron_barrier_ev": 4.46, "hole_barrier_ev": 5.106, "percent_with_a_gap": 80.0}, "partly_crystallised": false, "strongest_bragg_peak_of_the_cations": 0.222, "mean_atom_of_the_channel_faces": {"bonds_to_insulator_anions": 2.0, "bonds_to_insulator_cations": 0.062, "bonds_along_the_face": 0.0, "share_with_under_four_bonds": 0.125}, "largest_force_left_ev_angstrom": 0.093, "quench_ps": 13.8, "structure_from_learned_potential": {"lattice_angstrom": [[11.229, 0.0, 0.0], [0.0, 11.229, 0.0], [0.0, 0.0, 34.873]], "sites_fractional": [["Ge", 0.0304, 0.0168, 0.406], ["Ge", 0.2411, 0.2284, 0.3994], ["Ge", 0.9933, 0.4814, 0.3996], ["Ge", 0.2474, 0.7644, 0.389], ["Ge", 0.4767, 0.9457, 0.4014], ["Ge", 0.7775, 0.2762, 0.4021], ["Ge", 0.5362, 0.5262, 0.4023], ["Ge", 0.7453, 0.739, 0.4033], ["Ge", 0.3853, 0.1141, 0.3635], ["Ge", 0.3794, 0.6176, 0.3614], ["Ge", 0.8788, 0.1172, 0.3652], ["Ge", 0.8772, 0.6237, 0.362], ["Si", 0.13, 0.3691, 0.3604], ["Si", 0.1185, 0.8896, 0.356], ["Si", 0.633, 0.3816, 0.3615], ["Si", 0.63, 0.8654, 0.3606], ["Si", 0.2536, 0.0041, 0.3209], ["Si", 0.2501, 0.4961, 0.3225], ["Si", 0.7482, 0.9991, 0.3239], ["Si", 0.7536, 0.5013, 0.3218], ["Ge", 0.9986, 0.2479, 0.3226], ["Ge", 0.9977, 0.7523, 0.3218], ["Ge", 0.5042, 0.2522, 0.3241], ["Ge", 0.5011, 0.7477, 0.3212], ["Ge", 0.1264, 0.1236, 0.2817], ["Ge", 0.3736, 0.3764, 0.2817], ["Ge", 0.1264, 0.6236, 0.2817], ["Ge", 0.3736, 0.8764, 0.2817], ["Ge", 0.6264, 0.1236, 0.2817], ["Ge", 0.8736, 0.3764, 0.2817], ["Ge", 0.6264, 0.6236, 0.2817], ["Ge", 0.8736, 0.8764, 0.2817], ["Ge", 0.0014, 0.9986, 0.2406], ["Ge", 0.2486, 0.2514, 0.2406], ["Ge", 0.0014, 0.4986, 0.2406], ["Ge", 0.2486, 0.7514, 0.2406], ["Ge", 0.5014, 0.9986, 0.2406], ["Ge", 0.7486, 0.2514, 0.2406], ["Ge", 0.5014, 0.4986, 0.2406], ["Ge", 0.7486, 0.7514, 0.2406], ["Ge", 0.3736, 0.1236, 0.2004], ["Ge", 0.3736, 0.6236, 0.2004], ["Ge", 0.8736, 0.1236, 0.2004], ["Ge", 0.8736, 0.6236, 0.2004], ["Si", 0.1264, 0.3764, 0.2003], ["Si", 0.1264, 0.8764, 0.2003], ["Si", 0.6264, 0.3764, 0.2003], ["Si", 0.6264, 0.8764, 0.2003], ["Si", 0.2486, 0.9986, 0.161], ["Si", 0.2486, 0.4986, 0.161], ["Si", 0.7486, 0.9986, 0.161], ["Si", 0.7486, 0.4986, 0.161], ["Ge", 0.0014, 0.2514, 0.161], ["Ge", 0.0014, 0.7514, 0.161], ["Ge", 0.5014, 0.2514, 0.161], ["Ge", 0.5014, 0.7514, 0.161], ["Ge", 0.1264, 0.1236, 0.1207], ["Ge", 0.3736, 0.3764, 0.1207], ["Ge", 0.1264, 0.6236, 0.1207], ["Ge", 0.3736, 0.8764, 0.1207], ["Ge", 0.6264, 0.1236, 0.1207], ["Ge", 0.8736, 0.3764, 0.1207], ["Ge", 0.6264, 0.6236, 0.1207], ["Ge", 0.8736, 0.8764, 0.1207], ["Ge", 0.0035, 0.0008, 0.0785], ["Ge", 0.2495, 0.2457, 0.0783], ["Ge", 0.9999, 0.5027, 0.0793], ["Ge", 0.2479, 0.7482, 0.08], ["Ge", 0.5014, 0.9998, 0.0788], ["Ge", 0.7518, 0.2491, 0.0788], ["Ge", 0.5023, 0.499, 0.0799], ["Ge", 0.7489, 0.7515, 0.0782], ["Ge", 0.3737, 0.1186, 0.0367], ["Ge", 0.3672, 0.6154, 0.041], ["Ge", 0.8532, 0.099, 0.0364], ["Ge", 0.8722, 0.6253, 0.0373], ["Si", 0.1263, 0.3774, 0.0402], ["Si", 0.1271, 0.8721, 0.04], ["Si", 0.6258, 0.3762, 0.0405], ["Si", 0.6272, 0.8782, 0.038], ["Si", 0.2745, 0.961, 0.0008], ["Si", 0.2743, 0.4698, 0.0003], ["Si", 0.678, 0.0106, 0.9865], ["Si", 0.7611, 0.4805, 0.0007], ["Ge", 0.957, 0.2757, 0.0124], ["Ge", 0.9839, 0.7712, 0.9973], ["Ge", 0.5019, 0.2554, 0.9993], ["Ge", 0.482, 0.7569, 0.0034], ["O", 0.071, 0.6818, 0.9653], ["B", 0.3559, 0.6312, 0.4788], ["O", 0.9482, 0.414, 0.8731], ["B", 0.5477, 0.4761, 0.6699], ["O", 0.5257, 0.897, 0.4472], ["O", 0.4358, 0.0746, 0.8333], ["B", 0.8753, 0.4251, 0.7514], ["O", 0.7968, 0.9895, 0.9569], ["O", 0.1274, 0.3116, 0.5095], ["O", 0.3187, 0.6507, 0.7552], ["B", 0.2039, 0.3383, 0.5395], ["B", 0.8252, 0.2306, 0.4877], ["O", 0.3476, 0.2621, 0.844], ["O", 0.6902, 0.1167, 0.6892], ["O", 0.1476, 0.3234, 0.7945], ["O", 0.6528, 0.4928, 0.7745], ["O", 0.1143, 0.8709, 0.6056], ["B", 0.2017, 0.7376, 0.5468], ["O", 0.1027, 0.7774, 0.529], ["O", 0.2743, 0.4172, 0.6785], ["B", 0.2259, 0.3147, 0.6088], ["B", 0.7421, 0.5765, 0.7758], ["O", 0.7401, 0.3075, 0.6633], ["B", 0.4453, 0.0798, 0.7529], ["B", 0.4623, 0.1898, 0.9254], ["O", 0.39, 0.9917, 0.7728], ["O", 0.9241, 0.8328, 0.4985], ["B", 0.3706, 0.6438, 0.7904], ["B", 0.4454, 0.3279, 0.4425], ["O", 0.3707, 0.8613, 0.9874], ["B", 0.3676, 0.7856, 0.6614], ["O", 0.6609, 0.9193, 0.5254], ["O", 0.7357, 0.8909, 0.8971], ["O", 0.783, 0.2059, 0.5233], ["B", 0.0425, 0.6128, 0.8261], ["B", 0.3542, 0.7207, 0.8588], ["O", 0.8607, 0.1362, 0.653], ["O", 0.8528, 0.5343, 0.7678], ["O", 0.6359, 0.1384, 0.0009], ["O", 0.3711, 0.1216, 0.9413], ["B", 0.2928, 0.5456, 0.5348], ["O", 0.1469, 0.6978, 0.4218], ["B", 0.0436, 0.0798, 0.7413], ["O", 0.955, 0.3526, 0.769], ["O", 0.705, 0.8565, 0.5874], ["B", 0.465, 0.5381, 0.8896], ["O", 0.1053, 0.8647, 0.6742], ["O", 0.136, 0.3672, 0.6295], ["O", 0.941, 0.2569, 0.4809], ["O", 0.9817, 0.9597, 0.4486], ["O", 0.4698, 0.3949, 0.766], ["O", 0.7611, 0.8207, 0.8357], ["O", 0.0433, 0.5098, 0.9253], ["O", 0.9313, 0.0398, 0.751], ["O", 0.8627, 0.3813, 0.9879], ["B", 0.0573, 0.2901, 0.7699], ["O", 0.8253, 0.1423, 0.5864], ["O", 0.1179, 0.8347, 0.8507], ["O", 0.7834, 0.9812, 0.4725], ["B", 0.4963, 0.2847, 0.7525], ["O", 0.721, 0.6914, 0.7853], ["O", 0.1934, 0.811, 0.7349], ["O", 0.0075, 0.7159, 0.8081], ["B", 0.1399, 0.8924, 0.7111], ["B", 0.6064, 0.1434, 0.7154], ["O", 0.7356, 0.2355, 0.4577], ["O", 0.3287, 0.3083, 0.4338], ["O", 0.2143, 0.5281, 0.9624], ["B", 0.9648, 0.2955, 0.8767], ["O", 0.3228, 0.7028, 0.8209], ["O", 0.0681, 0.2518, 0.8931], ["O", 0.2891, 0.8498, 0.6402], ["O", 0.0293, 0.605, 0.8652], ["O", 0.4202, 0.8691, 0.5044], ["O", 0.2878, 0.4251, 0.5344], ["B", 0.4086, 0.8329, 0.5419], ["O", 0.6645, 0.6917, 0.6306], ["B", 0.7364, 0.7748, 0.6142], ["B", 0.4541, 0.8265, 0.4702], ["O", 0.387, 0.6021, 0.5153], ["O", 0.1344, 0.1313, 0.4204], ["B", 0.894, 0.1053, 0.6174], ["B", 0.7365, 0.3925, 0.6918], ["O", 0.4291, 0.4317, 0.8745], ["O", 0.0892, 0.5242, 0.8045], ["O", 0.0763, 0.4889, 0.6817], ["O", 0.993, 0.0372, 0.6142], ["O", 0.2571, 0.5734, 0.4647], ["O", 0.0053, 0.0548, 0.8789], ["B", 0.5329, 0.4924, 0.7778], ["B", 0.0191, 0.2591, 0.5124], ["O", 0.2487, 0.4477, 0.8397], ["O", 0.3394, 0.723, 0.6936], ["O", 0.0689, 0.5145, 0.4428], ["O", 0.4188, 0.6466, 0.8811], ["B", 0.4227, 0.1731, 0.8556], ["O", 0.209, 0.614, 0.5519], ["O", 0.8345, 0.802, 0.4374], ["O", 0.816, 0.0223, 0.8501], ["B", 0.6221, 0.8715, 0.559], ["O", 0.5582, 0.5306, 0.9149], ["B", 0.1078, 0.5772, 0.9505], ["B", 0.0083, 0.5721, 0.6648], ["B", 0.23, 0.8795, 0.8496], ["O", 0.8788, 0.3855, 0.4165], ["O", 0.9806, 0.9311, 0.5558], ["O", 0.2063, 0.0143, 0.9629], ["B", 0.3597, 0.0121, 0.8103], ["O", 0.4909, 0.4416, 0.4431], ["B", 0.3646, 0.3662, 0.6574], ["B", 0.1622, 0.4235, 0.6634], ["B", 0.1679, 0.862, 0.6407], ["O", 0.0271, 0.6329, 0.6301], ["O", 0.5035, 0.5737, 0.6516], ["O", 0.3312, 0.8858, 0.4073], ["O", 0.0804, 0.193, 0.7475], ["O", 0.6398, 0.6295, 0.4211], ["B", 0.3418, 0.3803, 0.8529], ["O", 0.2563, 0.9653, 0.8236], ["O", 0.3739, 0.3741, 0.9915], ["O", 0.8567, 0.7681, 0.6224], ["B", 0.0913, 0.1318, 0.8913], ["B", 0.9162, 0.9446, 0.7749], ["B", 0.7717, 0.7948, 0.7974], ["B", 0.7139, 0.9428, 0.9311], ["O", 0.9809, 0.2122, 0.5463], ["B", 0.0089, 0.5096, 0.8881], ["B", 0.8789, 0.8926, 0.4654], ["O", 0.4168, 0.7146, 0.4577], ["B", 0.1582, 0.5973, 0.4436], ["O", 0.338, 0.3057, 0.6241], ["O", 0.8824, 0.2185, 0.8615], ["O", 0.0049, 0.9251, 0.8013], ["O", 0.4162, 0.1963, 0.7605], ["O", 0.4795, 0.3745, 0.6692], ["O", 0.8185, 0.8737, 0.7716], ["B", 0.1603, 0.4293, 0.8132], ["B", 0.0426, 0.8261, 0.8201], ["O", 0.6034, 0.9521, 0.9486], ["B", 0.6886, 0.9915, 0.4956], ["O", 0.3147, 0.827, 0.8733], ["B", 0.6176, 0.1834, 0.4666], ["B", 0.2615, 0.0772, 0.9342], ["O", 0.5301, 0.0539, 0.7263], ["O", 0.8248, 0.3871, 0.7183], ["B", 0.8999, 0.0978, 0.864], ["B", 0.2818, 0.7296, 0.728], ["O", 0.5215, 0.2323, 0.449], ["B", 0.864, 0.1841, 0.5528], ["O", 0.6534, 0.4811, 0.6891], ["O", 0.6933, 0.5444, 0.9655], ["O", 0.9008, 0.624, 0.6764], ["O", 0.5285, 0.6822, 0.9611], ["B", 0.5509, 0.6839, 0.644], ["B", 0.9188, 0.6853, 0.6416], ["B", 0.7736, 0.9125, 0.8607], ["O", 0.2017, 0.2752, 0.5726], ["O", 0.4821, 0.782, 0.6479], ["O", 0.5069, 0.8345, 0.5651], ["O", 0.6095, 0.0875, 0.4883], ["O", 0.1227, 0.0048, 0.7242], ["B", 0.5913, 0.5876, 0.9475], ["O", 0.2028, 0.0934, 0.9004], ["O", 0.5266, 0.2595, 0.9489], ["B", 0.0019, 0.8479, 0.5272], ["O", 0.4743, 0.5831, 0.7956], ["B", 0.0274, 0.9442, 0.5917], ["B", 0.7636, 0.1898, 0.6686], ["O", 0.5971, 0.2558, 0.7317], ["O", 0.4903, 0.182, 0.8877], ["O", 0.2999, 0.8043, 0.5558]]}, "structure_after_r2scan": {"lattice_angstrom": [[11.229, 0.0, 0.0], [0.0, 11.229, 0.0], [0.0, 0.0, 34.873]], "sites_fractional": [["Ge", 0.0284, 0.0181, 0.4045], ["Ge", 0.2355, 0.2289, 0.3996], ["Ge", 0.9931, 0.4839, 0.3984], ["Ge", 0.2471, 0.7676, 0.3903], ["Ge", 0.4749, 0.9467, 0.4005], ["Ge", 0.7785, 0.2846, 0.3983], ["Ge", 0.5354, 0.5301, 0.402], ["Ge", 0.744, 0.7412, 0.4044], ["Ge", 0.3827, 0.1173, 0.3643], ["Ge", 0.3777, 0.6208, 0.3623], ["Ge", 0.8773, 0.1199, 0.365], ["Ge", 0.8775, 0.629, 0.3627], ["Si", 0.1288, 0.3698, 0.3602], ["Si", 0.1202, 0.8899, 0.3559], ["Si", 0.6304, 0.3857, 0.3607], ["Si", 0.6299, 0.8676, 0.3611], ["Si", 0.2548, 0.0045, 0.3207], ["Si", 0.2506, 0.4972, 0.3224], ["Si", 0.7485, 0.9999, 0.3233], ["Si", 0.7555, 0.5041, 0.3216], ["Ge", 0.9986, 0.2485, 0.322], ["Ge", 0.9992, 0.7534, 0.3212], ["Ge", 0.5032, 0.2521, 0.3237], ["Ge", 0.5013, 0.7484, 0.3213], ["Ge", 0.1264, 0.1236, 0.2817], ["Ge", 0.3736, 0.3764, 0.2817], ["Ge", 0.1264, 0.6236, 0.2817], ["Ge", 0.3736, 0.8764, 0.2817], ["Ge", 0.6264, 0.1236, 0.2817], ["Ge", 0.8736, 0.3764, 0.2817], ["Ge", 0.6264, 0.6236, 0.2817], ["Ge", 0.8736, 0.8764, 0.2817], ["Ge", 0.0014, 0.9986, 0.2406], ["Ge", 0.2486, 0.2514, 0.2406], ["Ge", 0.0014, 0.4986, 0.2406], ["Ge", 0.2486, 0.7514, 0.2406], ["Ge", 0.5014, 0.9986, 0.2406], ["Ge", 0.7486, 0.2514, 0.2406], ["Ge", 0.5014, 0.4986, 0.2406], ["Ge", 0.7486, 0.7514, 0.2406], ["Ge", 0.3736, 0.1236, 0.2004], ["Ge", 0.3736, 0.6236, 0.2004], ["Ge", 0.8736, 0.1236, 0.2004], ["Ge", 0.8736, 0.6236, 0.2004], ["Si", 0.1264, 0.3764, 0.2003], ["Si", 0.1264, 0.8764, 0.2003], ["Si", 0.6264, 0.3764, 0.2003], ["Si", 0.6264, 0.8764, 0.2003], ["Si", 0.2486, 0.9986, 0.161], ["Si", 0.2486, 0.4986, 0.161], ["Si", 0.7486, 0.9986, 0.161], ["Si", 0.7486, 0.4986, 0.161], ["Ge", 0.0014, 0.2514, 0.161], ["Ge", 0.0014, 0.7514, 0.161], ["Ge", 0.5014, 0.2514, 0.161], ["Ge", 0.5014, 0.7514, 0.161], ["Ge", 0.1264, 0.1236, 0.1207], ["Ge", 0.3736, 0.3764, 0.1207], ["Ge", 0.1264, 0.6236, 0.1207], ["Ge", 0.3736, 0.8764, 0.1207], ["Ge", 0.6264, 0.1236, 0.1207], ["Ge", 0.8736, 0.3764, 0.1207], ["Ge", 0.6264, 0.6236, 0.1207], ["Ge", 0.8736, 0.8764, 0.1207], ["Ge", 0.9986, 0.0061, 0.0798], ["Ge", 0.2464, 0.2478, 0.0787], ["Ge", 0.9986, 0.5033, 0.0797], ["Ge", 0.2476, 0.747, 0.0801], ["Ge", 0.4981, 0.0018, 0.0795], ["Ge", 0.7495, 0.2515, 0.0786], ["Ge", 0.4975, 0.5024, 0.0799], ["Ge", 0.7448, 0.7551, 0.0791], ["Ge", 0.3702, 0.1201, 0.0369], ["Ge", 0.3607, 0.6138, 0.0388], ["Ge", 0.8476, 0.0935, 0.0361], ["Ge", 0.8566, 0.6183, 0.0382], ["Si", 0.119, 0.3756, 0.04], ["Si", 0.1295, 0.8842, 0.0424], ["Si", 0.6194, 0.3768, 0.0412], ["Si", 0.6198, 0.8781, 0.039], ["Si", 0.2727, 0.9655, 0.0004], ["Si", 0.2664, 0.4633, 0.0004], ["Si", 0.6651, 0.009, 0.988], ["Si", 0.7492, 0.4744, 0.9994], ["Ge", 0.9453, 0.2736, 0.0146], ["Ge", 0.012, 0.7385, 0.0107], ["Ge", 0.501, 0.2531, 0.0004], ["Ge", 0.4767, 0.7598, 0.0045], ["O", 0.0858, 0.6765, 0.9713], ["B", 0.3571, 0.6288, 0.4776], ["O", 0.8887, 0.4159, 0.8884], ["B", 0.5423, 0.5286, 0.6625], ["O", 0.5287, 0.8897, 0.4454], ["O", 0.3832, 0.1136, 0.8364], ["B", 0.8551, 0.4658, 0.7398], ["O", 0.7719, 0.9745, 0.9552], ["O", 0.111, 0.3206, 0.5099], ["O", 0.3208, 0.7141, 0.7551], ["B", 0.1743, 0.3677, 0.5401], ["B", 0.8134, 0.2357, 0.4839], ["O", 0.3041, 0.305, 0.8468], ["O", 0.643, 0.1321, 0.6891], ["O", 0.1063, 0.365, 0.7999], ["O", 0.6146, 0.5271, 0.7593], ["O", 0.1263, 0.9399, 0.6041], ["B", 0.1926, 0.7474, 0.5468], ["O", 0.0875, 0.7909, 0.5351], ["O", 0.2711, 0.4964, 0.6764], ["B", 0.1836, 0.3957, 0.61], ["B", 0.7049, 0.6095, 0.764], ["O", 0.7022, 0.3152, 0.6599], ["B", 0.4015, 0.1081, 0.7556], ["B", 0.4441, 0.2098, 0.9256], ["O", 0.3463, 0.0225, 0.7766], ["O", 0.9173, 0.853, 0.5009], ["B", 0.3694, 0.6919, 0.79], ["B", 0.4356, 0.3357, 0.44], ["O", 0.3636, 0.8618, 0.9876], ["B", 0.3793, 0.8619, 0.6636], ["O", 0.6453, 0.926, 0.5181], ["O", 0.6796, 0.8961, 0.8959], ["O", 0.7646, 0.2156, 0.519], ["B", 0.9674, 0.6329, 0.8401], ["B", 0.3482, 0.7596, 0.8603], ["O", 0.8083, 0.1336, 0.6501], ["O", 0.8158, 0.5727, 0.7541], ["O", 0.6346, 0.1412, 0.0011], ["O", 0.3573, 0.1354, 0.9411], ["B", 0.2853, 0.5535, 0.5335], ["O", 0.1462, 0.7074, 0.4244], ["B", 0.0165, 0.1129, 0.7464], ["O", 0.951, 0.418, 0.7578], ["O", 0.6963, 0.894, 0.5817], ["B", 0.45, 0.5722, 0.8892], ["O", 0.1079, 0.9287, 0.6721], ["O", 0.1072, 0.4464, 0.6362], ["O", 0.9305, 0.2594, 0.4788], ["O", 0.9782, 0.9526, 0.4458], ["O", 0.4317, 0.4239, 0.7632], ["O", 0.6992, 0.8431, 0.8324], ["O", 0.0174, 0.5152, 0.9319], ["O", 0.9082, 0.0646, 0.7564], ["O", 0.8537, 0.3779, 0.9883], ["B", 0.0298, 0.3362, 0.7702], ["O", 0.796, 0.1635, 0.5837], ["O", 0.0939, 0.8307, 0.8499], ["O", 0.7784, 0.9889, 0.4677], ["B", 0.4527, 0.3122, 0.7502], ["O", 0.6832, 0.7174, 0.7797], ["O", 0.177, 0.8532, 0.7326], ["O", 0.9313, 0.7368, 0.8222], ["B", 0.1282, 0.9422, 0.7106], ["B", 0.5581, 0.1652, 0.7142], ["O", 0.7294, 0.2404, 0.4528], ["O", 0.3181, 0.3133, 0.4345], ["O", 0.2073, 0.5094, 0.96], ["B", 0.917, 0.2986, 0.8894], ["O", 0.336, 0.7575, 0.821], ["O", 0.0275, 0.2627, 0.9023], ["O", 0.2974, 0.9174, 0.641], ["O", 0.9417, 0.6162, 0.8779], ["O", 0.4068, 0.8667, 0.5005], ["O", 0.274, 0.4333, 0.5322], ["B", 0.3996, 0.8387, 0.5386], ["O", 0.6649, 0.7434, 0.6301], ["B", 0.7323, 0.8248, 0.6112], ["B", 0.4532, 0.8223, 0.4677], ["O", 0.3825, 0.6067, 0.5152], ["O", 0.1301, 0.1314, 0.4211], ["B", 0.8592, 0.1232, 0.6151], ["B", 0.7183, 0.4122, 0.6828], ["O", 0.3966, 0.4733, 0.8744], ["O", 0.0242, 0.5502, 0.8187], ["O", 0.0799, 0.5798, 0.6879], ["O", 0.9681, 0.0715, 0.6136], ["O", 0.2569, 0.574, 0.4638], ["O", 0.9856, 0.0644, 0.8823], ["B", 0.5002, 0.521, 0.7714], ["B", 0.0021, 0.2686, 0.5114], ["O", 0.2068, 0.4914, 0.8448], ["O", 0.3612, 0.819, 0.6996], ["O", 0.0683, 0.5189, 0.4416], ["O", 0.4155, 0.686, 0.8821], ["B", 0.3792, 0.2149, 0.8574], ["O", 0.2008, 0.6231, 0.5503], ["O", 0.8255, 0.7931, 0.4427], ["O", 0.7975, 0.0186, 0.8551], ["B", 0.6114, 0.8895, 0.5533], ["O", 0.5451, 0.5493, 0.9131], ["B", 0.1022, 0.5682, 0.9535], ["B", 0.0103, 0.6586, 0.6694], ["B", 0.1979, 0.8933, 0.8513], ["O", 0.8748, 0.3933, 0.4158], ["O", 0.9776, 0.9623, 0.5555], ["O", 0.1998, 0.0192, 0.9635], ["B", 0.3134, 0.0435, 0.814], ["O", 0.4786, 0.45, 0.4425], ["B", 0.3476, 0.4409, 0.651], ["B", 0.1533, 0.5063, 0.667], ["B", 0.176, 0.9289, 0.6396], ["O", 0.0257, 0.7041, 0.6323], ["O", 0.4986, 0.6384, 0.6533], ["O", 0.3295, 0.8894, 0.4092], ["O", 0.0443, 0.2273, 0.7542], ["O", 0.6416, 0.6285, 0.4214], ["B", 0.3037, 0.4238, 0.8552], ["O", 0.2152, 0.9883, 0.8281], ["O", 0.3694, 0.3701, 0.9943], ["O", 0.8519, 0.8305, 0.6204], ["B", 0.0638, 0.1469, 0.8967], ["B", 0.892, 0.963, 0.7773], ["B", 0.731, 0.8184, 0.7952], ["B", 0.6758, 0.9424, 0.9314], ["O", 0.9578, 0.2283, 0.5455], ["B", 0.9507, 0.5153, 0.8995], ["B", 0.874, 0.8963, 0.4645], ["O", 0.4233, 0.7075, 0.4563], ["B", 0.1573, 0.6016, 0.4433], ["O", 0.3033, 0.39, 0.6181], ["O", 0.8382, 0.2156, 0.8754], ["O", 0.9823, 0.9326, 0.8019], ["O", 0.3755, 0.2256, 0.7623], ["O", 0.4659, 0.4343, 0.6586], ["O", 0.7911, 0.898, 0.7728], ["B", 0.1119, 0.4669, 0.8211], ["B", 0.002, 0.8356, 0.8242], ["O", 0.5732, 0.9639, 0.952], ["B", 0.6789, 0.9975, 0.4887], ["O", 0.2839, 0.8501, 0.8765], ["B", 0.6105, 0.1904, 0.4598], ["B", 0.2469, 0.0915, 0.9355], ["O", 0.4837, 0.0781, 0.7283], ["O", 0.8074, 0.4061, 0.7095], ["B", 0.8721, 0.0983, 0.8716], ["B", 0.2846, 0.7975, 0.7291], ["O", 0.5168, 0.2416, 0.442], ["B", 0.8406, 0.1996, 0.5499], ["O", 0.6549, 0.5143, 0.6763], ["O", 0.6852, 0.5366, 0.9631], ["O", 0.9058, 0.7168, 0.6804], ["O", 0.5382, 0.6931, 0.9627], ["B", 0.5517, 0.7446, 0.6441], ["B", 0.9183, 0.76, 0.6427], ["B", 0.7281, 0.9201, 0.8609], ["O", 0.1375, 0.3517, 0.577], ["O", 0.4909, 0.8479, 0.648], ["O", 0.4999, 0.8452, 0.5613], ["O", 0.5995, 0.0924, 0.4804], ["O", 0.0989, 0.0471, 0.7272], ["B", 0.587, 0.5946, 0.9466], ["O", 0.1788, 0.1194, 0.9045], ["O", 0.5207, 0.2635, 0.9497], ["B", 0.9949, 0.8699, 0.5294], ["O", 0.4513, 0.6048, 0.7949], ["B", 0.0228, 0.9892, 0.5907], ["B", 0.7185, 0.1965, 0.6663], ["O", 0.5465, 0.2817, 0.7267], ["O", 0.4555, 0.226, 0.8874], ["O", 0.2925, 0.8132, 0.5545]]}, "definitions": "The barrier for holes is the channel's valence edge less the insulator's, and that for electrons is the insulator's conduction edge less the channel's. By our own rule, the glass's valence edge passes over one filled level for every 20 anions, which in oxides usually puts it 0.2 to 0.7 eV under the highest, and with nitrogen can put it further. Its conduction edge passes over up to as many empty levels that are spread over fewer than ten atoms.", "run_times": ["r²SCAN and HSE06 on the channel's crystal in our DFT code (8 atoms): 227 s on 16 vCPUs (AMD EPYC).", "melt, quench and vibrations of the glass with PET-MAD, 6 runs (130 atoms): 1,594 to 1,760 s each on 4 vCPUs (Intel Xeon).", "r²SCAN relaxation of the glass in our DFT code, 6 runs (130 atoms): 505 to 1,236 s each on 16 vCPUs (AMD EPYC, Intel Xeon).", "levels of the glass in our DFT code, once with HSE06 and twice with dielectric-dependent PBE0, 6 runs (130 atoms): 222 to 370 s each on 16 vCPUs (AMD EPYC, Intel Xeon).", "melt and quench of the insulator on the channel with PET-MAD, 10 runs (259 atoms): 633 to 2,211 s each on 16 vCPUs (AMD EPYC, Intel Xeon).", "r²SCAN relaxation of the stack in our DFT code, 10 runs (259 atoms): 213 to 489 s each on 16 vCPUs (AMD EPYC, Intel Xeon)."]}